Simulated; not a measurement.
{"reaction": "[Sn(OMe)4]2 → 2 Sn(OMe)4", "what": "Splitting the dimer of tetramethoxotin, in the gas", "ligands": {"OMe": "methoxo"}, "about": "Each species is calculated as one uncharged molecule in vacuum, in its lowest form found, whatever its form in a real solid, liquid or vapour. Molecules are chosen to fill series, and some have never been made.", "series": ["Splitting the dimer of M(OMe)4, in the gas", "Splitting the dimer of SnZ4, in the gas"], "method": {"program": "The DFT code, in Gaussian basis sets, with all electrons and scalar relativity (X2C).", "structures": "Shapes, conformers and spins were searched with the learned potential OrbMol-v2. The lowest few of each spin were then relaxed in PBE0-D3(BJ), which also gave the harmonic vibrations. That used x2c-TZVPPall on C and H, and the energies' basis on other atoms.", "energies": "Single points on those structures, each with a search for lower electronic states, in x2c-TZVPPall (quadruple zeta from K on) with added diffuse functions, and with no counterpoise correction. Open shells are unrestricted, and so is a singlet where that lowers it. Each species has the spin that is lowest in ωB97M-V, which is the main method. ωB97M(2) is a double hybrid.", "thermal_terms": "An ideal gas at 1 bar, of rigid rotors with PBE0-D3(BJ)'s unscaled harmonic vibrations. The entropy of modes under about 100 cm⁻¹ is damped by Grimme's formula. Only one conformer counts, so entropies and free energies of floppy molecules are rough. All the methods share these terms, and the spin–orbit shift.", "charges_and_bond_orders": "Intrinsic charges and spin populations come from the DFT code's own form of intrinsic atomic orbitals, and bond orders are Wiberg–Mayer indices in similar orbitals.", "spin_orbit_coupling": "Its shift is that of self-consistent two-component PBE0, in a triple-zeta basis with spin–orbit core potentials on heavy atoms. A light degenerate radical has its first-order lowering instead, and a free F, Cl or Br atom has its hydride's shift plus that lowering (an atom's from the DFT code's built-in PBE atom)."}, "check_against_measurements": "This reaction counts as unchecked, as the check had too few cases like it. On 20 measured enthalpies of splitting dimers (halides of Li, Na, K, Al, Ga, In, Sn and Fe, and Al2Me6), ωB97M-V is off by a mean of 5 kJ/mol (3.1%), and passes the marks that were set beforehand.", "check_of_the_search": "Of 139 random reactions that were searched again, with 2.5 times the effort and other random starts, 0 of 263 species and 2 of 32 saddles came out over 4 kJ/mol lower. The largest fall in a barrier was 41 kJ/mol (13%). The reaction enthalpies moved by a mean of 0.1 kJ/mol (0.04%). That leaves out 1 whose repeat hadn't ended.", "products_less_reactants": {"enthalpy_at_298_K_kJ_per_mol": {"ωB97M-V": 152.9, "PBE0-D3(BJ)": 137.6, "r²SCAN-D4": 150.9, "ωB97M(2)": 149.4}, "agreement": "The 4 values agree on its sign. They span 15 kJ/mol, or 10% of ωB97M-V's.", "its_parts_kJ_per_mol": {"ωB97M-V electronic energy": 160.7, "spin–orbit shift": -0.2, "PBE0-D3(BJ) zero-point energy": -9.6, "heating to 298 K": 2.0}, "PBE0-D3(BJ)_entropy_at_298_K_J_per_mol_K": 220, "ωB97M-V_Gibbs_energy_at_1_bar_kJ_per_mol": {"298 K": 87, "500 K": 44, "700 K": 2}, "D3(BJ)_dispersion's_part_of_PBE0's_value_kJ_per_mol": 39.7}, "ceilings_on_the_rate": {"method": "A rough ceiling, as no path was searched: the equilibrium constant, times the rate at which the two products would rejoin if every collision of hard spheres 5 Å across did so, and at most kT/h. A barrier to rejoining, a change of spin or the need to line up makes the real rate lower, perhaps by powers of ten. It's the forward rate alone, in the high-pressure limit, so a small molecule at a reactor's pressure can be far slower, and a surface far faster. The rates aren't checked against measurements, and an error of 10 kJ/mol changes one 8-fold at 300 °C. The methods share their entropies, whose error can be tenfold too, and isn't in the spread.", "200 °C": {"log10_of_the_rate_per_s": {"ωB97M-V": 3.7, "PBE0-D3(BJ)": 5.4, "r²SCAN-D4": 4.0, "ωB97M(2)": 4.1}, "spread_across_methods_in_powers_of_ten": 1.7, "in_ωB97M-V": {"set_by": "the products' parting", "ΔH_kJ_per_mol": 151, "log10_of_the_prefactor_of_exp(−ΔH/RT)_per_s": 20.4}}, "300 °C": {"log10_of_the_rate_per_s": {"ωB97M-V": 6.6, "PBE0-D3(BJ)": 8.0, "r²SCAN-D4": 6.8, "ωB97M(2)": 6.9}, "spread_across_methods_in_powers_of_ten": 1.4, "in_ωB97M-V": {"set_by": "the products' parting", "ΔH_kJ_per_mol": 149, "log10_of_the_prefactor_of_exp(−ΔH/RT)_per_s": 20.2}}, "400 °C": {"log10_of_the_rate_per_s": {"ωB97M-V": 8.5, "PBE0-D3(BJ)": 9.7, "r²SCAN-D4": 8.7, "ωB97M(2)": 8.8}, "spread_across_methods_in_powers_of_ten": 1.2, "in_ωB97M-V": {"set_by": "the products' parting", "ΔH_kJ_per_mol": 148, "log10_of_the_prefactor_of_exp(−ΔH/RT)_per_s": 20.0}}}, "species": [{"species": "[Sn(OMe)4]2", "name": "tetramethoxotin dimer", "formula": "C8H24O8Sn2", "spin": "singlet", "starts_relaxed": {"by the learned potential": 72, "by DFT, until clearly higher": 3}, "in_PBE0-D3(BJ)": {"bonds_to_the_centre": [{"ligand": "OMe", "count": 4, "distances_Å": {"Sn–O": 1.949}, "bond_order": 0.72, "relaxed_force_constant_N_per_m": 323, "ligand's_intrinsic_charge_e": -0.46}, {"ligand": "OMe", "count": 2, "binds": "bridging", "distances_Å": {"Sn–O": [2.051, 2.153]}, "sum_of_those_bonds'_orders": 0.84, "ligand's_intrinsic_charge_e": -0.4}, {"ligand": "OMe", "count": 2, "distances_Å": {"Sn–O": 1.969}, "bond_order": 0.67, "relaxed_force_constant_N_per_m": 295, "ligand's_intrinsic_charge_e": -0.49}], "angles_degrees": {"O–Sn–O": [70, 84, 91, 95, 99, 100, 114, 117, 123, 164]}, "distance_between_the_centres_Å": 3.435, "bond_order_between_the_centres": 0.0, "centre's_charge_e": {"intrinsic": 1.82, "Bader": 2.53}, "dipole_moment_D": 0.02, "highest_filled_level_eV": -7.64, "orbital_gap_eV": 6.15, "zero_point_energy_kJ_per_mol": 882.5, "entropy_at_298_K_J_per_mol_K": 817, "strongest_harmonic_infrared_bands_[cm⁻¹,km/mol]": [[533, 228], [1079, 285], [1105, 984], [1118, 306], [3016, 196]], "atoms_Å": "Sn 0.000 0.000 0.000; C 0.065 1.629 -2.463; O -0.705 1.210 -1.355; H 0.720 0.841 -2.843; H -0.627 1.922 -3.257; H 0.683 2.497 -2.210; C -2.476 1.580 1.190; O -1.917 0.301 0.934; H -3.228 1.495 1.974; H -1.685 2.255 1.522; H -2.922 1.983 0.280; C 0.421 0.347 2.899; O 0.924 0.612 1.609; H -0.379 1.042 3.179; H 0.034 -0.672 3.008; H 1.242 0.473 3.609; C 2.673 -1.211 -0.372; O 1.515 -0.739 -1.017; H 3.058 -0.504 0.369; H 3.443 -1.369 -1.132; H 2.502 -2.169 0.136; Sn -2.854 -1.508 1.174; C -2.892 -3.112 3.654; O -2.137 -2.711 2.529; H -3.514 -2.307 4.052; H -2.189 -3.429 4.429; H -3.542 -3.959 3.414; C -0.384 -3.087 -0.029; O -0.943 -1.808 0.228; H 0.373 -3.001 -0.808; H -1.174 -3.760 -0.368; H 0.056 -3.494 0.882; C -3.294 -1.853 -1.721; O -3.786 -2.125 -0.429; H -2.501 -2.550 -2.012; H -2.903 -0.835 -1.828; H -4.123 -1.970 -2.425; C -5.527 -0.299 1.563; O -4.364 -0.771 2.200; H -5.908 -0.999 0.814; H -6.297 -0.156 2.326; H -5.363 0.667 1.067"}}, {"species": "Sn(OMe)4", "name": "tetramethoxotin", "formula": "C4H12O4Sn", "spin": "singlet", "starts_relaxed": {"by the learned potential": 32, "by DFT, until clearly higher": 3}, "in_PBE0-D3(BJ)": {"bonds_to_the_centre": [{"ligand": "OMe", "count": 4, "distances_Å": {"Sn–O": 1.945}, "bond_order": 0.73, "relaxed_force_constant_N_per_m": 335, "ligand's_intrinsic_charge_e": -0.47}], "angles_degrees": {"O–Sn–O": [106, 107, 116]}, "centre's_charge_e": {"intrinsic": 1.86, "Bader": 2.47}, "dipole_moment_D": 0.05, "highest_filled_level_eV": -7.98, "orbital_gap_eV": 6.52, "zero_point_energy_kJ_per_mol": 436.4, "entropy_at_298_K_J_per_mol_K": 518, "strongest_harmonic_infrared_bands_[cm⁻¹,km/mol]": [[582, 151], [1099, 891], [3011, 308], [3076, 120], [3103, 100]], "atoms_Å": "Sn 0.000 0.000 0.000; C -1.207 -0.111 2.669; O -0.446 -0.816 1.708; H -1.208 -0.703 3.587; H -0.783 0.872 2.894; H -2.246 0.023 2.348; C -1.824 -1.088 -2.020; O -1.445 0.068 -1.300; H -0.976 -1.560 -2.526; H -2.300 -1.834 -1.373; H -2.549 -0.782 -2.777; C 2.430 -1.641 0.018; O 1.400 -1.098 -0.785; H 3.112 -0.867 0.385; H 3.003 -2.332 -0.605; H 2.038 -2.195 0.876; C 0.549 2.802 -0.664; O 0.484 1.846 0.376; H 1.408 2.630 -1.322; H -0.359 2.816 -1.274; H 0.667 3.785 -0.201"}}], "notes_on_the_results": {"remarks": ["The dimer is bridged by 2 OMe."]}, "run_times": ["search over shapes, conformers and spins, with the learned potential OrbMol-v2, 2 runs (21 to 42 atoms): 147 to 1,643 s each on 4 vCPUs (AMD EPYC).", "PBE0-D3(BJ) relaxations and vibrations, in the DFT code (42 atoms): 6,563 s on 16 vCPUs (AMD EPYC).", "single points in four functionals, with PBE0's charges and bond orders, in the DFT code (42 atoms): 445 s on 16 vCPUs (AMD EPYC).", "PBE0-D3(BJ) relaxations and vibrations, in the DFT code (21 atoms): 395 s on 8 vCPUs (AMD EPYC).", "single points in four functionals, with PBE0's charges and bond orders, in the DFT code (21 atoms): 138 s on 8 vCPUs (AMD EPYC).", "PBE0 single points without and with spin–orbit coupling, in the DFT code (42 atoms): 46 s on 16 vCPUs (AMD EPYC).", "PBE0 single points without and with spin–orbit coupling, in the DFT code (21 atoms): 17 s on 8 vCPUs (AMD EPYC)."]}